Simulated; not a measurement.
{"formula": "InAsS3", "space_group": "Pnma", "property": "point defect", "of": {"defect": "S on In's site"}, "method": {"name": "HSE06 supercell at one k-point, with the atoms held where r²SCAN+rVV10 left them after a search in PBEsol, and corrected for its size", "program": "VASP 6.6.1, with our DFT code for the band gap and the permittivities, and pydefect 0.10.1 for the correction"}, "notes": ["Charges from +3 to −1 were calculated, in a supercell of 60 atoms whose images lie 9.5 Å apart. There, at one mean-value k-point, away from Γ, VASP relaxed 18 defect structures with PBEsol, and then, with r²SCAN+rVV10, the best at each charge that the defect held. A relaxation stops, often at its first step in the second functional, once it is predicted to gain under 4 meV more in the first or 8 meV in the second, and that gain is counted. One that runs out of steps may have up to 50 meV left. The size correction (after Kumagai and Oba) uses a static permittivity of 12 to 30 by axis.", "Only the nearest neighbours are listed, so longer bonds may be left out.", "The remaining notes are on the crystal's structure and ground state.", "The gap in r²SCAN+rVV10 is typically 20 to 30% too narrow, by our tests."], "caution": "Some of these results are doubtful; see the notes after them.", "values": {"host_band_gap_eV": 1.66, "stable_charges": null, "transition_levels": [{"charges": "+1/-1", "above_valence_band_eV": null, "below_conduction_band_eV": null}]}, "structure": {"cell": {"a": 9.501, "b": 3.68, "c": 13.216}, "sites": [["In", "4c", 0.1467, 0.25, 0.0414], ["As", "4c", 0.0479, 0.25, 0.634], ["S", "4c", 0.0011, 0.25, 0.8794], ["S", "4c", 0.1583, 0.25, 0.4807], ["S", "4c", 0.3162, 0.25, 0.2001]], "relaxed_in": "r²SCAN+rVV10", "starting_structure": "a guess, made by putting other elements into another crystal's structure, and relaxing or resizing it with learned potentials"}, "ground_state": {"method": "r²SCAN+rVV10", "program": "our DFT code", "energy_above_hull_meV_per_atom": 43, "magnetic_order": "none"}, "notes_on_the_results": {"notes": ["VASP then ran HSE06 on two of the defect's structures and on the perfect cell, with the atoms held. Those are the states that were stable in r²SCAN or might become so, and the hybrid hasn't tested any other charge. The valence-band top is the perfect cell's highest level, moved by r²SCAN's step from its k-point to the true top, and the gap of 1.7 eV is HSE06's by our DFT code.", "As the Fermi level rises through the gap, the defect's charge seems to go from +1 to −1. (+1/−1) isn't settled: at a charge of 0, the search for a trapped electron found only one that has at most a quarter of its orbital on any one atom, and whose depth this method can't give. Whatever that state's energy, the charges +1 and −1 cross 1.17 eV above the valence-band top and 0.49 eV below the conduction-band bottom, so the donor level is at least that deep. The charge of −1 may not be stable at all, since the state at a charge of 0 may lie lower.", "Counting from the valence-band top, the study from r²SCAN+rVV10's energies, in the same gap, has (+1/−1) unsettled at 1.17 eV.", "At a charge of +1, it has 4 S at 2.11 to 2.80 Å, where In had 6 S at 2.54 to 2.73 Å (of which 2 S are now 3.02 to 3.05 Å away), and lies 0.4 Å off the site. At a charge of −1, it has 2 S at 2.06 to 2.10 Å, where In had 6 S at 2.54 to 2.73 Å (of which 4 S are now 2.99 to 3.08 Å away), and lies 0.6 Å off the site.", "The remaining notes are on the crystal's structure and ground state.", "An estimate puts this formula's other structure higher. It rests on a stored DFT result in our DFT code's r²SCAN, shifted by a fit to the scale of our DFT code's r²SCAN+rVV10. Only the shift depends on a structure that a learned potential relaxed."], "on_the_method": {"known_error": "This sort of defect wasn't checked systematically, but donors' levels deeper than 0.1 eV were 0.3 eV from measured ones on average, and anion vacancies' 0.5 eV."}}, "run_times": {"this_property": ["Our DFT code, r²SCAN single point, 2 runs (20 atoms): 17 s (20 k-points) and 25 s (84 k-points) on 4 vCPUs (AMD EPYC).", "Our DFT code, r²SCAN single point with band energies (20 atoms, 20 k-points, bands at 68 k-points): 10 s on 16 vCPUs (AMD EPYC).", "Our DFT code, r²SCAN single point with band energies, 3 runs (20 atoms, 20 k-points): from 14 s (bands at 7 k-points) to 28 s (bands at 18 k-points) on 4 vCPUs (AMD EPYC), summing to 58 s.", "Our DFT code, HSE06 single point with band energies (20 atoms, 32 k-points, bands at 3 k-points): 3.2 min on 32 vCPUs (Intel Xeon).", "Our DFT code, r²SCAN single point with band energies (20 atoms, 48 k-points, bands at 4 k-points): 23 s on 4 vCPUs (Intel Xeon).", "Our DFT code, r²SCAN DFPT Γ-point phonons, permittivity and Born charges with their ground state (20 atoms, 60 k-points, further k-points of its own for the field's response): 4.6 min on 16 vCPUs (Intel Xeon).", "pydefect, finite-size charge corrections, 22 runs: 2 to 4 s each on 4 vCPUs, summing to 55 s.", "Its runs, timed or not, include those on the perfect crystal, and the semilocal search for the defect's structures."]}}